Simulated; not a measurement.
{"formula": "K3PaGe2O8", "space_group": "P-3m1", "property": "orbital make-up of the electronic states", "method": {"name": "r²SCAN, with Löwdin's projections of the states", "program": "our DFT code", "known_error": "In our tests on 61 crystals, our DFT code and VASP agreed within 0.05 eV on a centre and 1 point on a share nine times in ten, but another choice of orbitals often changes a share by 10 to 60% of itself, and typically moves a centre by 0.1 eV, or by 0.3 for an early metal's d and 0.7 for a metal's p."}, "notes": ["Our DFT code projects the states on free atoms' orbitals, made orthogonal by Löwdin's method, and our own script averages over energy, so counts and shares are approximate.", "A shell's centre is the mean energy of the middle 80% of its filled states, over all its element's atoms, and its marks are the means around their 10% and 90% points. Its count includes its share of the bonds, so a formally empty shell has one too.", "What a shell has below the lowest energy that is counted, as in the 2s bands of N, O and F, is left out, so its count can be short.", "Energies are from the valence-band top, and states are counted down to −12 eV, or −17 for K 3p and Ge 4s. A shell may have gaps between its marks, so its centre is a mean and needn't be a level. Weight in a distant band can pull a mark far out, and the centre too.", "In reality the 5f states of Pa are much changed by spin–orbit coupling and by correlation, which are left out, so their figures are only a rough guide.", "The shares of the highest filled and the lowest empty state are means over any states that are degenerate with them. Those within 0.3 eV can differ, since a flatter band nearby can outweigh that state.", "The rest of the states lies in shells that aren't named, such as most elements' outer s, or in no orbital, as between the atoms. Most metals' empty p shells aren't projected on, so their neighbours' counts and shares take in part of that weight.", "The d shell of Pa is wide enough to take in part of the neighbours' states, so its weight in the filled states can be too high.", "The remaining notes are on the crystal's structure and ground state.", "Few compounds of Pa have been made, so a missing competing phase is likelier than usual.", "Where empty 5f levels set the gap, that in r²SCAN can be far narrower than a hybrid functional's, and we haven't tested it against measurement."], "structure": {"cell": {"a": 5.866, "c": 7.638}, "sites": [["K", "1a", 0, 0, 0], ["K", "2d", "1/3", "2/3", 0.3056], ["Pa", "1b", 0, 0, 0.5], ["Ge", "2d", "1/3", "2/3", 0.7652], ["O", "2d", "1/3", "2/3", 0.9844], ["O", "6i", 0.1739, 0.8261, 0.6641]], "relaxed_in": "r²SCAN", "starting_structure": "a calculated one from the Alexandria database"}, "values": {"filled_shells": {"K 3p": {"electrons_per_atom": 6.0, "centre_eV": -12.13, "lower_mark_eV": -12.3, "upper_mark_eV": -12.0}, "Pa 6d": {"electrons_per_atom": 1.7, "centre_eV": -3.75, "lower_mark_eV": -6.2, "upper_mark_eV": -2.6}, "Pa 5f": {"electrons_per_atom": 1.5, "centre_eV": -2.82, "lower_mark_eV": -4.5, "upper_mark_eV": -1.6}, "Ge 4s": {"electrons_per_atom": 0.6, "centre_eV": -7.49, "lower_mark_eV": -14.9, "upper_mark_eV": -4.6}, "Ge 4p": {"electrons_per_atom": 1.0, "centre_eV": -3.84, "lower_mark_eV": -5.4, "upper_mark_eV": -1.3}, "O 2p": {"electrons_per_atom": 4.9, "centre_eV": -2.43, "lower_mark_eV": -5.1, "upper_mark_eV": -0.4}}, "shares_within_0.3_eV_of_the_valence_band_top_percent": {"O 2p": 94, "Ge 4p": 2, "Pa 5f": 1, "the rest": 3}, "shares_within_0.3_eV_of_the_conduction_band_bottom_percent": {"Pa 5f": 99}, "shares_of_the_highest_filled_state_percent": {"O 2p": 94, "Pa 5f": 2, "Ge 4p": 2, "the rest": 2}, "shares_of_the_lowest_empty_state_percent": {"Pa 5f": 99, "the rest": 1}}, "ground_state": {"method": "r²SCAN", "program": "our DFT code", "energy_above_hull_meV_per_atom": 42, "magnetic_order": "none"}, "notes_on_the_results": {"notes": ["The highest energy at which K 3p holds most of the states is −11.95 eV, and the next band begins 4.15 eV above that."]}, "run_times": {"this_property": ["Our DFT code, r²SCAN single point with density of states (14 atoms, 100 k-points, 968-point k-mesh for the density of states): 11 s on 16 vCPUs (Intel Xeon)."]}}